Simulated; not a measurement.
{"formula": "Rh2PdSi", "space_group": "P4/mmm", "property": "relaxed structure and formation energy", "method": {"name": "r²SCAN", "program": "dft", "known_error": "On alloys and other crystals with few anions or none in our tests, it missed measured formation enthalpies by 0.05 eV per atom and volumes by 1.5% on average. Its competing phases and elements may have used any of our builds. Put on one zero, their energies agreed within 0.13 meV per atom in nine of ten, but about one magnetic run in fifty ended in another state."}, "notes": ["A learned potential took the relaxation's first steps, and DFT finished it. No distortion of lower symmetry was looked for, except any that an order of spins or orbitals brings, so the crystal may be unstable against one.", "The hull is built from a list of measured and predicted phases of these elements, in the same method. Most of those were relaxed by a learned potential and then loosely by DFT, which in a few left the potential's cell as it was.", "In our tests the cohesive energies of 22 transition metals missed by 0.4 eV per atom on average, and a compound carries its elements' errors in proportion.", "The states at the Fermi level are averaged over about 0.1 eV.", "The formation energy is relative to fcc Rh, fcc Pd (ferromagnetic in r²SCAN, unlike the real metal; the moments lower that metal by about 10 meV per Pd atom) and diamond Si.", "Our list of phases has no other structure of this formula, so none was compared."], "values": {"formation_energy_eV_per_atom": -0.498, "energy_above_hull_meV_per_atom": 79, "cohesive_energy_eV_per_atom": 5.41, "band_gap_eV": 0.0, "states_at_fermi_level_per_eV_per_atom": 0.72, "unenhanced_sommerfeld_coefficient_mJ_per_K2_per_mol_of_atoms": 1.7, "density_g_per_cm3": 10.42, "volume_Å3_per_atom": 13.56, "magnetic_order": "none", "dimensions_of_bonding": 3, "is_polar": false, "nearest_neighbours_Å": {"Rh–Si": 2.44, "Pd–Pd": 2.82}, "neighbours": {"Rh": "4 Si at 2.44 Å, 5 Rh (1 at 2.81 and 4 at 2.82 Å) and 4 Pd at 2.83 Å", "Pd": "4 Pd at 2.82 Å and 8 Rh at 2.83 Å [cuboctahedron]", "Si": "8 Rh at 2.44 Å and 4 Si at 2.82 Å"}, "shortest_distances_of_other_pairs_Å": {"Pd–Si": 3.41}, "lowest_mixture_of_other_formulas": [{"formula": "Rh2Si", "space_group": "Pnma", "share_of_atoms": 0.5, "formation_energy_eV_per_atom": -0.748, "structure_is_from": "the Materials Project"}, {"formula": "Pd3Si", "space_group": "Pnma", "share_of_atoms": 0.333, "formation_energy_eV_per_atom": -0.608, "structure_is_from": "the Materials Project"}, {"formula": "Rh", "share_of_atoms": 0.167}], "energy_above_that_mixture_meV_per_atom": 79}, "structure": {"cell": {"a": 2.818, "c": 6.829}, "sites": [["Rh", "2g", 0, 0, 0.2942], ["Pd", "1c", 0.5, 0.5, 0], ["Si", "1d", 0.5, 0.5, 0.5]], "relaxed_in": "r²SCAN", "before_relaxation": {"source": "a calculated one from the Alexandria database", "space_group": "P4/mmm", "cell": {"a": 2.858, "c": 6.832}, "sites": [["Rh", "2g", 0, 0, 0.2938], ["Pd", "1c", 0.5, 0.5, 0], ["Si", "1d", 0.5, 0.5, 0.5]]}}, "notes_on_the_results": {"notes": ["No lower state came from starting with parallel or opposed spins."]}, "run_times": {"relaxation_and_ground_state": ["The learned potential PET-MAD, first guess at the structure, which DFT may not use (4 atoms): 14 s on 4 vCPUs (AMD EPYC).", "r²SCAN single point, 13 runs: from 5 s (4 atoms, 588 k-points, light settings) to 13 s (8 atoms, 324 k-points, spin-polarised, light settings) on 4 vCPUs (AMD EPYC), summing to 1.7 min.", "r²SCAN relaxation (4 atoms, 648 k-points, 5 steps): 8 s on 4 vCPUs (AMD EPYC).", "r²SCAN relaxation (4 atoms, 3,888 k-points, 4 steps): 9 s on 16 vCPUs (AMD EPYC).", "r²SCAN single point with band energies (4 atoms, 784 k-points, bands at 355 k-points): 8 s on 4 vCPUs (AMD EPYC).", "Together these used 11 vCPU-minutes."]}}